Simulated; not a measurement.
{"formula": "As2TeSe2", "space_group": "R-3m", "property": "effective masses", "method": {"name": "r²SCAN+rVV10 without spin–orbit coupling or phonons, as the bare bands' conductivity masses, averaged over each edge's carriers at 300 K", "program": "The DFT code and BoltzTraP2 26.3.1", "known_error": "In our tests against HSE06 with spin–orbit coupling, r²SCAN's mean masses were 8% off for the electrons of 12 semiconductors and 13% off for the holes of nine, which were mostly too light."}, "notes": ["A carrier's mass is the harmonic mean over directions.", "The distance to the next band is the least at one k-point, among the states within 0.1 eV of the edge.", "Spin–orbit coupling on its heavy atoms can change the masses markedly.", "Coordinates of k are in the reciprocal axes of the conventional cell."], "caution": "The crystal's structure or ground state is in some doubt; see the notes after the results.", "values": {"electron_mass_mₑ": 0.097, "electron_masses_by_direction_mₑ": {"in the ab plane": 0.083, "along c": 0.15}, "electron_density_of_states_mass_mₑ": 0.29, "effective_density_of_conduction_states_at_300_K_per_cm3": 4e+18, "conduction_bottom_at": "near k = (0, 0.1, 1.22)", "distance_to_the_next_conduction_band_eV": 0.41, "hole_mass_mₑ": 0.34, "hole_masses_by_direction_mₑ": {"in the ab plane": 0.42, "along c": 0.24}, "hole_density_of_states_mass_mₑ": 1.3, "effective_density_of_valence_states_at_300_K_per_cm3": 3.8e+19, "valence_top_at": "near k = (0, 0.1, 1.22)", "distance_to_the_next_valence_band_eV": 0.32}, "structure": {"cell": {"a": 3.872, "c": 28.462}, "sites": [["As", "6c", 0, 0, 0.4009], ["Te", "3a", 0, 0, 0], ["Se", "6c", 0, 0, 0.2161]], "relaxed_in": "r²SCAN+rVV10", "starting_structure": "a calculated one from the Alexandria database"}, "ground_state": {"method": "r²SCAN+rVV10", "program": "dft", "energy_above_hull_meV_per_atom": 72, "magnetic_order": "none"}, "notes_on_the_results": {"notes": ["The remaining notes are on the crystal's structure and ground state.", "Another structure of this formula, one built by analogy with a form of Sb₂TeSe₂, in space group R3m, lies 51 meV per atom below the crystal.", "In r²SCAN+rVV10, a gap as narrow as this crystal's is often half the real one, or less."]}, "run_times": {"this_property": ["r²SCAN+rVV10 single point with band energies, 3 runs (5 atoms, 242 k-points): from 9 s (bands at 60 k-points) to 15 s (bands at 163 k-points) on 4 vCPUs (AMD EPYC), summing to 34 s.", "r²SCAN+rVV10 single point with band energies, 4 runs (5 atoms, 242 k-points): from 8 s (bands at 245 k-points) to 11 s (bands at 320 k-points) on 16 vCPUs (AMD EPYC), summing to 39 s.", "BoltzTraP2, band interpolation and Boltzmann transport (5 atoms, 5 bands, 704 irreducible k-points): 41 s on 4 vCPUs (AMD EPYC).", "Together these used 15 vCPU-minutes."]}}